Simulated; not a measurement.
{"step": "HCOOH* → COOH* + H*", "covered_by": "Br*, 6 in the cell, or 5.3 a nm²", "face": "Mo(110)", "about": "Part of a network of reactions for the thermal atomic layer deposition of Mo on itself. The slab was cut from the crystal at rev-vdW-DF2's lattice (a = 3.149 Å), and is 6.7 Å thick, with its lowest 50% of atoms held. In rev-vdW-DF2's tests of this slab with Cl, CO and an adatom, a finer k-mesh than the energies' moved an energy of adsorption by up to 0.03 eV (1.5%), a wider cell (where the site was the same) by 0.02 eV (0.8%), and more held layers by 0.02 eV (0.9%), where the percentages are of those energies' mean size. ", "method": "Plane-wave PAW DFT in our DFT code. rev-vdW-DF2 made the structures and vibrations, from starts that learned potentials proposed, and r²SCAN+rVV10, optB88-vdW and RPBE are single points on those structures. optB88-vdW is close kin to rev-vdW-DF2, so their agreement shows little. RPBE has no dispersion, so it binds large fragments too weakly, to the slab and to each other. A star marks what is adsorbed. Energies are electronic, with no zero-point energy unless they say so. PET-MAD ran with D3 dispersion. The slab is Mo64, with its lowest 32 atoms held, in a cell of 1.12 nm² by 22.5 Å, with a dipole correction. Its k-mesh is 2×2 shifted for structures and 3×3 for energies, which are extrapolated from a Gaussian smearing of 0.2 eV. Each energy had a search for lower electronic states. rev-vdW-DF2's also tested for a magnet, and the other methods have spin only where it found one. In a bond or a structure the slab's atoms are marked (s) and the layer's (l), and z is from the slab's highest atom under the layer alone. Atoms count as bonded within 1.22 times the sum of their covalent radii plus 0.1 Å, and hollows of different stacking aren't told apart. Wavenumbers are with the slab held still, so by the reduced mass the stretch of a bond to one of its atoms is too low, by up to about half where that atom is much the lighter. The layer is held still too, so the stretch of a heavy atom's bond to one of its light atoms can be several times too low. The layer's copies are spectators, and whatever the equation names is added to them. Every structure has that same count, which stay whole on the slab but are arranged anew, and its energy is taken against the layer alone, as its own search arranged it, which needn't be the lowest way. What is added can squeeze the spectators into the rest of a small cell, which can cost more than on a wide face at this coverage. Only a metal atom that is added, bare or in a complex, may bond to spectators, and not if one of its ligands is their like. Any other bond to one counts as another species, and so as another step. Whether such a layer would form, or last at a process's temperature, isn't tested here. Each reactant and product is at its lowest found, in a cell of its own with the whole layer.", "the_layer_alone_in_rev-vdW-DF2": {"copies_by_their_bonds": {"Br to 3 Mo": 6}}, "search": "The learned potential PET-MAD began 18 scans and 40 guesses with the bonds half made, tried tops in 64 further arrangements of the spectators, and refined the lowest. DFT tried 3 of its lowest paths, and a lower one may exist. Moves between sites, of the spectators too, are taken to be faster than the step.", "known_errors": ["Against 15 barriers of small molecules on Ru, Rh, Ir and NiAl, derived from measurements (three are those of functionals that match molecular beams, one of them RPBE), the mean absolute error was 0.41 eV (46% of the mean size) in rev-vdW-DF2, 0.50 (55%) in r²SCAN+rVV10, 0.35 (39%) in optB88-vdW and 0.16 (18%) in RPBE. On average rev-vdW-DF2 put the 7 from the gas 0.56 eV (77%) too low, the 5 splittings on the surface 0.29 eV (31%) too low and the 3 recombinations 0.28 eV (22%) too high. In rev-vdW-DF2, 29 differences between them of over 0.2 eV (0.87 on average) were 58% off, and 86% had the right sign. So rev-vdW-DF2 missed our pass mark (0.2 eV and 25%, with differences under 50% off and 85% right in sign). RPBE met it. Trends between faces are barely tested. No measured case had a halogen, a precursor or a large ligand, or was on Mo or a silicide.", "That check is of clean faces. Among spectators only two values were checked, water's binding among O on Ru and CO's barrier to burning among O on Rh (with 0.44 of a layer, against the measured 0.5), and the mean absolute error was 0.18 eV (20% of the mean size) in rev-vdW-DF2, 0.33 (37%) in r²SCAN+rVV10, 0.18 (21%) in optB88-vdW and 0.27 (30%) in RPBE. These are too few for a pass.", "A lower arrangement may exist. A fragment that is no step's reactant has seldom had such a start.", "Of 161 random states and tops on covered faces, a search twice as long from another seed found one lower by over 0.1 eV for 29 (18%), by 1.12 eV at most, and only a higher one for 25. It found one for 1 of the 2 that had none.", "In 14 random cases with no spin in the narrower cells, VASP's r²SCAN+rVV10 gave the saddles' heights over their two ends within 0.008 eV of this program's on average (1.0% of their mean size), and 0.04 eV at worst."], "outcome": "The top is a saddle that was converged on DFT's forces, with a negative curvature along its mode. DFT relaxations from its two sides gave the structures before and after it. Those could stop at 0.05 eV/Å, so either may be a shelf and no true minimum.", "top_above_the_reactants_eV": {"covered": {"rev-vdW-DF2": 0.4, "r²SCAN+rVV10": 0.46, "optB88-vdW": 0.44, "RPBE": 0.27, "range": "0.19 eV, 48% of their mean size (0.06 eV without RPBE)"}, "clean": {"rev-vdW-DF2": 0.42, "r²SCAN+rVV10": 0.41, "optB88-vdW": 0.49, "RPBE": 0.29}}, "top_above_the_free_molecule_eV": {"covered": {"rev-vdW-DF2": -0.64, "r²SCAN+rVV10": -0.83, "optB88-vdW": -0.6, "RPBE": 0.44, "range": "1.27 eV, 202% of their mean size (0.23 eV without RPBE)", "signs": "differ, but only by RPBE's"}, "clean": {"rev-vdW-DF2": -1.27, "r²SCAN+rVV10": -1.53, "optB88-vdW": -1.23, "RPBE": -0.38}}, "top_above_the_products_eV": {"covered": {"rev-vdW-DF2": 0.99, "r²SCAN+rVV10": 1.14, "optB88-vdW": 0.96, "RPBE": 0.89, "range": "0.25 eV, 25% of their mean size (0.18 eV without RPBE)"}, "clean": {"rev-vdW-DF2": 0.84, "r²SCAN+rVV10": 0.94, "optB88-vdW": 0.83, "RPBE": 0.79}}, "reaction_energy_eV": {"covered": {"rev-vdW-DF2": -0.59, "r²SCAN+rVV10": -0.68, "optB88-vdW": -0.52, "RPBE": -0.62, "range": "0.16 eV, 27% of their mean size (0.16 eV without RPBE)", "signs": "agree"}, "clean": {"rev-vdW-DF2": -0.42, "r²SCAN+rVV10": -0.53, "optB88-vdW": -0.34, "RPBE": -0.51}}, "rise_of_the_top_from_the_clean_face_eV": {"rev-vdW-DF2": 0.63, "r²SCAN+rVV10": 0.69, "optB88-vdW": 0.63, "RPBE": 0.83, "range": "0.20 eV, 29% of their mean size (0.06 eV without RPBE)", "signs": "agree"}, "rates": {"about": "By transition-state theory, at kT/h over the highest in free energy of the top and the two sides, with no tunnelling, diffusion or count of equivalent paths. Where two fragments meet, a constant is per site, and is to be multiplied by both coverages. The adsorbate's atoms vibrate harmonically on a rigid slab, with imaginary modes and those under 50 cm⁻¹ raised to that, which understates the entropy of what is loosely bound. They leave out the layer's own vibrations and the entropy of its arrangements.", "°C": [200, 300, 400], "forward": {"rev-vdW-DF2_zero_point_change_to_the_top_eV": -0.14, "rev-vdW-DF2_prefactor_over_the_top_at_300_°C_per_s": "1.9e+13", "log10_rate_constant_per_s": {"rev-vdW-DF2": [10.4, 11.0, 11.4], "r²SCAN+rVV10": [9.8, 10.5, 11.0], "optB88-vdW": [10.0, 10.7, 11.1], "RPBE": [11.8, 12.2, 12.4], "range": [2.0, 1.7, 1.4], "range_without_RPBE": [0.6, 0.5, 0.4]}}, "backward": {"rev-vdW-DF2_zero_point_change_to_the_top_eV": -0.01, "rev-vdW-DF2_prefactor_over_the_top_at_300_°C_per_s": "8.1e+12", "log10_rate_constant_per_s": {"rev-vdW-DF2": [2.4, 4.3, 5.6], "r²SCAN+rVV10": [0.8, 3.0, 4.5], "optB88-vdW": [2.8, 4.6, 5.8], "RPBE": [3.5, 5.2, 6.3], "range": [2.7, 2.2, 1.8], "range_without_RPBE": [2.0, 1.6, 1.3]}}, "from_the_gas": {"about": "Of an ideal gas that is trapped at every collision, and then either leaves or takes this step, on 15 sites a nm². It assumes a free way to where the path begins, which may be a ready hole in the layer, so the real chance may be orders of magnitude lower.", "collisions_per_site_and_s_at_10_Pa": [12000.0, 11000.0, 10000.0], "log10_chance_per_collision_if_the_way_in_is_free": {"rev-vdW-DF2": [0.0, 0.0, 0.0], "r²SCAN+rVV10": [0.0, 0.0, 0.0], "optB88-vdW": [0.0, 0.0, -0.1], "RPBE": [-8.4, -7.6, -7.1], "range": [8.4, 7.6, 7.1], "range_without_RPBE": [0.0, 0.0, 0.1]}}}, "in_rev-vdW-DF2": {"apart": {"HCOOH*": "O to 2 Mo; C to 3 Mo; O to 1 Mo", "H*": "H to 3 Mo", "COOH*": "O to 3 Mo; C to 3 Mo"}, "along_the_path": {"before": {"eV_against_the_top_on_the_structures_mesh": -0.07, "parting_C2–H3_Å": 1.22, "bonded": "O to 2 Mo; C to 3 Mo; H to 1 Mo"}, "top": {"eV_against_the_top_on_the_structures_mesh": 0.0, "parting_C2–H3_Å": 1.49, "bonded": "O to 2 Mo; C to 2 Mo; H to 1 Mo"}, "after": {"eV_against_the_top_on_the_structures_mesh": -0.52, "parting_C2–H3_Å": 2.86, "bonded": "O to 2 Mo; C to 2 Mo; H to 3 Mo"}}, "at_the_top": {"bonds_to_the_slab_Å": {"O1–Mo(s)": [2.21, 2.21], "C2–Mo(s)": [2.13, 2.68], "H3–Mo(s)": [1.79]}, "own_bonds_Å": {"O1–C2": 1.35, "C2–O4": 1.35, "O4–H5": 0.98}, "bader_charge_e": -0.93, "bader_charges_e": {"O1": -1.13, "C2": 0.84, "H3": -0.13, "O4": -1.07, "H5": 0.57}, "work_function_eV": {"the_layer_alone": 4.43, "with_it": 4.22}, "wavenumbers_cm-1": "667i 117 155 251 267 346 413 530 641 746 976 1144 1285 1735 3533", "to_the_nearest_spectators_Å": ["H3–Br(l) 2.70", "H3–Br(l) 3.21", "O4–Br(l) 3.28"], "structure_Å": "O1 0.00 0.00 1.69; C2 1.33 0.24 1.71; H3 1.47 1.72 1.56; O4 1.90 -0.03 2.91; H5 1.19 -0.32 3.52; Mo(s) 0.09 -1.30 -0.10; Mo(s) -0.88 1.23 0.08; Mo(s) 2.05 1.20 -0.05; Br(l) -0.77 3.11 2.12; Br(l) 2.71 4.63 2.10; Br(l) 2.73 -3.10 2.10"}}, "notes": ["In RPBE the reactant lies above the free molecule at this structure, so barriers and rates from that state mean little there."], "doubts": ["The barrier to getting through the layer from the gas has no estimate here, and may be what limits this step."], "run_times": ["a search for a fragment's layers with the learned potential PET-MAD (78 atoms): 1,186 s on 16 vCPUs (AMD EPYC).", "anneals by molecular dynamics, and relaxations with a learned potential, and not DFT (70 atoms): 137 s on one shared H100.", "relaxations with a learned potential, and not DFT (70 atoms): 1 s on one shared H100.", "rev-vdW-DF2 relaxation of a slab in our DFT code, 5 runs (70 atoms): 35 to 83 s each on 16 vCPUs (AMD EPYC, Intel Xeon).", "rev-vdW-DF2 single point on a slab in our DFT code, with a search for lower electronic states, 3 runs (70 to 75 atoms): 38 to 264 s each on 16 vCPUs (AMD EPYC).", "a search for a fragment's poses with the learned potential PET-MAD (69 atoms): 295 s on 16 vCPUs (AMD EPYC).", "a search for a step's saddles with the learned potential PET-MAD, 2 runs (69 to 75 atoms): 465 to 1,001 s each on 16 vCPUs (AMD EPYC, Intel Xeon).", "a search for a fragment's poses among spectators with the learned potential PET-MAD (75 atoms): 291 s on 16 vCPUs (AMD EPYC).", "rev-vdW-DF2 search for a saddle and its ends in our DFT code, with the learned potential PET-MAD choosing the steps (75 atoms): 1,150 s on 16 vCPUs (Intel Xeon).", "r²SCAN+rVV10 single point on a slab in our DFT code, with a search for lower electronic states, 2 runs (70 to 75 atoms): 92 to 445 s each on 16 vCPUs (AMD EPYC, Intel Xeon).", "optB88-vdW single point on a slab in our DFT code, with a search for lower electronic states, 2 runs (70 to 75 atoms): 28 to 113 s each on 16 vCPUs (AMD EPYC, Intel Xeon).", "RPBE single point on a slab in our DFT code, with a search for lower electronic states, 2 runs (70 to 75 atoms): 28 to 43 s each on 16 vCPUs (AMD EPYC).", "rev-vdW-DF2 force constants of an adsorbate by finite differences in our DFT code (75 atoms): 3,009 s on 16 vCPUs (Intel Xeon)."]}